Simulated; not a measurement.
{"formula": "Ni7IrZn4", "space_group": "P-1", "property": "electric field gradients and quadrupole couplings", "method": {"name": "r²SCAN", "program": "our DFT code", "known_error": "These runs use's own PAW data, which differ from the ground state's."}, "notes": ["The gradients are for atoms at rest. Vzz is the tensor's principal value of largest size. A coupling is the size of eQVzz/h, for the isotope's tabulated quadrupole moment Q (Stone, IAEA, INDC(NDS)-0833, 2021). A site's number counts its element's sites in the structure's order.", "Spin–orbit coupling is left out, which can move the gradients at and beside Ir. In our tests it moved some heavy elements' by next to nothing, and Bi's in Bi₂Se₃ by over half."], "caution": "Some of these results are doubtful; see the notes after them.", "values": {"sites": {"Ni1": {"Vzz_1e21_V_per_m2": -1.81, "asymmetry": 1.0, "isotope": "61Ni", "quadrupole_coupling_size_MHz": 7.08, "highest_NQR_line_MHz": 4.09}, "Ni2": {"Vzz_1e21_V_per_m2": 2.04, "asymmetry": 0.57, "isotope": "61Ni", "quadrupole_coupling_size_MHz": 7.98, "highest_NQR_line_MHz": 4.2}, "Ni3": {"Vzz_1e21_V_per_m2": -1.71, "asymmetry": 0.4, "isotope": "61Ni", "quadrupole_coupling_size_MHz": 6.69, "highest_NQR_line_MHz": 3.43}, "Ni4": {"Vzz_1e21_V_per_m2": -3.28, "asymmetry": 0.39, "isotope": "61Ni", "quadrupole_coupling_size_MHz": 12.9, "highest_NQR_line_MHz": 6.6}, "Ir": {"Vzz_1e21_V_per_m2": 10.6, "asymmetry": 0.3, "Vzz_axis": "at 26° to its shortest bond (to Ni)", "isotope": "191Ir", "quadrupole_coupling_size_MHz": 208, "highest_NQR_line_MHz": 106}, "Zn1": {"Vzz_1e21_V_per_m2": -1.22, "asymmetry": 0.96, "isotope": "67Zn", "quadrupole_coupling_size_MHz": 3.6, "highest_NQR_line_MHz": 0.958}, "Zn2": {"Vzz_1e21_V_per_m2": -2.8, "asymmetry": 0.42, "isotope": "67Zn", "quadrupole_coupling_size_MHz": 8.26, "highest_NQR_line_MHz": 2.4}}}, "structure": {"cell": {"a": 4.417, "b": 5.037, "c": 6.659, "alpha": 79.7, "beta": 72.03, "gamma": 89.91}, "sites": [["Ni", "1a", 0, 0, 0], ["Ni", "2i", 0.1677, 0.4192, 0.3345], ["Ni", "2i", 0.3313, 0.8319, 0.6663], ["Ni", "2i", 0.497, 0.7465, 0.9976], ["Ir", "1c", 0, 0.5, 0], ["Zn", "2i", 0.1746, 0.9268, 0.3284], ["Zn", "2i", 0.3339, 0.3295, 0.6659]], "relaxed_in": "r²SCAN", "starting_structure": "a calculated one from the Alexandria database"}, "ground_state": {"method": "r²SCAN", "program": "our DFT code", "energy_above_hull_meV_per_atom": 39, "magnetic_order": "none"}, "notes_on_the_results": {"notes": ["By Löwdin's projections in our DFT code, Ir's d orbitals hold 8.18 electrons, and dxy + dx²−y² − (dxz + dyz)/2 − dz² is +0.20, with z along the axis of Vzz. These counts move charge from anions to cations, so they compare only between sites with like neighbours, and to about 0.03 electron. A positive imbalance makes Vzz more positive, but uneven p orbitals, which aren't counted, often outweigh it.", "The gradient at Ir is less sure than the known error says.", "The gradient at Ni1, Ni2, Ni3 and Ni4 is less sure than the known error says. In our repeats of gradients over 0.3 × 10²¹ V/m² that passed our other checks, our DFT code's and VASP's sizes differed by over a quarter at 17 of 48 sites of Ni, against 4% of the sites of most other elements.", "At Ni1, Ni2, Ni3, Ni4, Zn1 and Zn2, a coarser mesh of k-points may change the gradient by up to a quarter, or by 0.04 × 10²¹ V/m² where it is small.", "Where the asymmetry is near 1, Vzz's sign and axis say little."]}, "run_times": {"this_property": ["Our DFT code, r²SCAN single point with electric field gradients (12 atoms, 1,512 k-points): 94 s on 16 vCPUs (Intel Xeon).", "Our DFT code, r²SCAN single point with electric field gradients on a coarser k-mesh as a check (12 atoms, 700 k-points): 44 s on 16 vCPUs (Intel Xeon).", "Our DFT code, r²SCAN single point (12 atoms, 700 k-points): 1.7 min on 16 vCPUs (Intel Xeon).", "Together these used 64 vCPU-minutes."]}}